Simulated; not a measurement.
{"formula": "C32H20Co2N2O8", "space_group": "C2/m", "property": "orbital make-up of the electronic states", "method": {"name": "r²SCAN+rVV10, with Löwdin's projections of the states", "program": "our DFT code", "known_error": "In our tests on 61 crystals, our DFT code and VASP agreed within 0.05 eV on a centre and 1 point on a share nine times in ten, but another choice of orbitals often changes a share by 10 to 60% of itself, and typically moves a centre by 0.1 eV, or by 0.3 for an early metal's d and 0.7 for a metal's p."}, "notes": ["Our DFT code projects the states on free atoms' orbitals, made orthogonal by Löwdin's method, and our own script averages over energy, so counts and shares are approximate.", "A shell's centre is the mean energy of the middle 80% of its filled states, over all its element's atoms, and its marks are the means around their 10% and 90% points. Its count includes its share of the bonds, so a formally empty shell has one too.", "Energies are from the valence-band top, and states are counted down to −12 eV. A shell may have gaps between its marks, so its centre is a mean and needn't be a level. Weight in a distant band can pull a mark far out, and the centre too.", "The shares of the highest filled and the lowest empty state are means over any states that are degenerate with them. Those within 0.3 eV can differ, since a flatter band nearby can outweigh that state.", "The rest of the states lies in shells that aren't named, such as most elements' outer s, or in no orbital, as between the atoms. Most metals' empty p shells aren't projected on, so their neighbours' counts and shares take in part of that weight.", "The remaining notes are on the crystal's structure and ground state.", "The gap in r²SCAN+rVV10 is typically 20 to 30% too narrow, by our tests."], "caution": "Some of these results are doubtful; see the notes after them.", "structure": {"cell": {"a": 7.279, "b": 20.285, "c": 9.33, "beta": 112.45}, "sites": [["N", "4i", 0.1409, 0, 0.1533], ["H", "4i", 0.0996, 0, 0.7807], ["H", "4i", 0.3517, 0, 0.0555], ["H", "8j", 0.0429, 0.231, 0.1172], ["H", "8j", 0.0625, 0.3943, 0.1081], ["H", "8j", 0.1859, 0.2223, 0.3989], ["H", "8j", 0.2284, 0.3297, 0.9641], ["Co", "4i", 0.3684, 0, 0.3831], ["C", "4i", 0.0546, 0, 0.8789], ["C", "4i", 0.1936, 0, 0.0305], ["C", "8j", 0.0333, 0.2016, 0.8257], ["C", "8j", 0.0448, 0.1606, 0.5855], ["C", "8j", 0.0472, 0.1974, 0.3345], ["C", "8j", 0.1727, 0.4163, 0.4019], ["C", "8j", 0.1981, 0.3675, 0.1688], ["C", "8j", 0.2089, 0.1685, 0.9102], ["C", "8j", 0.223, 0.128, 0.6698], ["O", "8j", 0.0007, 0.4347, 0.6863], ["O", "8j", 0.2397, 0.0649, 0.4592]], "relaxed_in": "r²SCAN+rVV10", "starting_structure": "a measured one from the Crystallography Open Database"}, "values": {"filled_shells": {"N 2p": {"electrons_per_atom": 3.2, "centre_eV": -5.51, "lower_mark_eV": -9.3, "upper_mark_eV": -2.8}, "H 1s": {"electrons_per_atom": 0.7, "centre_eV": -6.84, "lower_mark_eV": -10.3, "upper_mark_eV": -4.3}, "Co 3d": {"electrons_per_atom": 7.4, "centre_eV": -0.99, "lower_mark_eV": -4.7, "upper_mark_eV": 0.0}, "C 2p": {"electrons_per_atom": 2.6, "centre_eV": -5.83, "lower_mark_eV": -9.8, "upper_mark_eV": -2.2}, "O 2p": {"electrons_per_atom": 4.6, "centre_eV": -5.14, "lower_mark_eV": -8.8, "upper_mark_eV": -2.6}}, "shares_within_0.3_eV_of_the_valence_band_top_percent": {"Co 3d": 87, "O 2p": 10, "C 2p": 1, "N 2p": 1, "the rest": 1}, "shares_within_0.3_eV_of_the_conduction_band_bottom_percent": {"N 2p": 47, "C 2p": 43, "Co 3d": 5, "O 2p": 2, "the rest": 3}, "shares_of_the_highest_filled_state_percent": {"Co 3d": 92, "O 2p": 6, "C 2p": 2, "the rest": 1}, "shares_of_the_lowest_empty_state_percent": {"C 2p": 50, "N 2p": 39, "O 2p": 4, "Co 3d": 2, "the rest": 4}}, "ground_state": {"method": "r²SCAN+rVV10", "program": "our DFT code", "energy_above_hull_meV_per_atom": 205, "magnetic_order": "none"}, "notes_on_the_results": {"notes": ["What a shell has below the lowest energy that is counted, as in the 2s bands of N, O and F, is left out, so its count can be short. That limit may run through a band here, so the marks and centres of H 1s may depend on it.", "The remaining notes are on the crystal's structure and ground state.", "Its volume ends 7% smaller than in the measured structure from which it began. The calculation leaves out thermal and zero-point expansion.", "The crystal's relaxation began in space group P-1 with 64 atoms in the primitive cell, and ended within 0.03 Å of the higher symmetry of space group C2/m."]}, "run_times": {"this_property": ["Our DFT code, r²SCAN+rVV10 single point with density of states (64 atoms, 36 k-points, 378-point k-mesh for the density of states): 2.9 min on 16 vCPUs (AMD EPYC)."]}}